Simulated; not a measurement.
{"formula": "Sc3Ni2Al", "space_group": "P4/mmm", "property": "Bader charges", "method": {"name": "r²SCAN, with Bader's analysis of the density", "program": "our DFT code", "known_error": "In our tests on over 100 crystals, our DFT code's and VASP's mean charges of an element differed by 0.01 e in the median, and by about 0.3 e at most, in perchlorates, where our DFT code's match a calculation with all the electrons."}, "notes": ["Sites are numbered by element in the order of the structure's list, and are given only where an element's atoms differ by 0.05 e or more.", "A Bader charge is not an oxidation state: in a salt it's usually smaller, and in an alloy it also counts how the atoms share the space.", "Our own script averages the atoms' charges, and gives any maximum of the density on a bond between two like atoms of a non-metal or metalloid to those atoms.", "Electrons between the atoms, as in an electride, count as an atom's unless the density has a maximum there."], "structure": {"cell": {"a": 3.181, "c": 10.017}, "sites": [["Sc", "1a", 0, 0, 0], ["Sc", "2g", 0, 0, 0.3087], ["Ni", "2h", 0.5, 0.5, 0.1601], ["Al", "1d", 0.5, 0.5, 0.5]], "relaxed_in": "r²SCAN", "starting_structure": "a calculated one from the Alexandria database"}, "values": {"mean_charges_e": {"Sc": 1.44, "Ni": -1.57, "Al": -1.17}, "charges_of_unlike_sites_e": {"Sc1": 1.49, "Sc2": 1.41}, "mean_basin_volumes_Å3": {"Sc": 11.4, "Ni": 21.1, "Al": 25.1}}, "ground_state": {"method": "r²SCAN", "program": "our DFT code", "energy_above_hull_meV_per_atom": 36, "magnetic_order": "none"}, "notes_on_the_results": {"notes": ["The remaining notes are on the crystal's structure and ground state.", "Another structure of this formula, one built by analogy with a form of Mg₃Ni₂Ga, in space group Fd-3m, lies 32 meV per atom below the crystal."]}, "run_times": {"this_property": ["Our DFT code, r²SCAN single point with Bader charges (6 atoms, 864 k-points): 24 s on 4 vCPUs (Intel Xeon)."]}}